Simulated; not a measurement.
{"series": "Loss of I from CIₙ as a radical, in the gas", "what_changes": "the number of ligands, n", "about": "These values are gathered from the members' own records, and the series may have further members that aren't given here. A pair of members is compared in the methods that have both. The methods disagree on it if two put it in opposite orders, each by more than any stated margin, and it's otherwise too close to tell if one is within that margin. Signs are counted likewise. A percentage is null where the mean size is within the margin. Agreement between methods doesn't show that they're right.", "quantities": [{"quantity": "the reaction's enthalpy at 298 K, in kJ/mol", "methods_and_checks": ["Single points, in Gaussian bases, on PBE0-D3(BJ) structures, with shared vibrational and spin–orbit terms. CCSD(T) is in a triple-zeta basis, with MP2's correction to quadruple zeta. A member may never have been made. The check that follows covers only the members that are marked as within it. On 36 measured main-group bond enthalpies (nearly all to H, halogens or alkyls, and none of them to Ga or In), ωB97M-V is off by a mean of 10 kJ/mol (3.1%), and passes the marks that were set beforehand."], "members": [{"member": "CI4", "note": "It's within the check.", "ωB97M-V": 146.5, "PBE0-D3(BJ)": 142.8, "r²SCAN-D4": 128.2, "ωB97M(2)": 162.1, "CCSD(T)": 158.9}, {"member": "CI3", "note": "It's within the check. The DFT code warned of CI2 in r²SCAN-D4 (unstable start), so that method's value is less sure.", "ωB97M-V": 182.3, "PBE0-D3(BJ)": 201.0, "r²SCAN-D4": 186.8, "ωB97M(2)": 192.2, "CCSD(T)": 179.0}, {"member": "CI2", "note": "It's within the check. The DFT code warned of CI2 in r²SCAN-D4 (unstable start), so that method's value is less sure.", "ωB97M-V": 184.0, "PBE0-D3(BJ)": 202.5, "r²SCAN-D4": 202.8, "ωB97M(2)": 197.8, "CCSD(T)": 195.5}, {"member": "CI", "note": "It's within the check.", "ωB97M-V": 251.7, "PBE0-D3(BJ)": 282.2, "r²SCAN-D4": 283.4, "ωB97M(2)": 256.8, "CCSD(T)": 262.0}], "agreement": {"margin": 4.0, "all methods": {"on_each_member's_sign": {"agree": 4, "disagree": 0}, "on_each_pair's_order": {"agree": 5, "disagree": 0, "too_close_to_tell": 1}}, "PBE0-D3(BJ) against ωB97M-V": {"on_each_member's_sign": {"agree": 4, "disagree": 0}, "on_each_pair's_order": {"agree": 5, "disagree": 0, "too_close_to_tell": 1}, "mean_difference": 16.0, "mean_absolute_difference_as_percent_of_the_mean_size": 9.3, "mean_absolute_difference_in_changes_between_members_as_percent_of_their_mean_size": 32.4}, "r²SCAN-D4 against ωB97M-V": {"on_each_member's_sign": {"agree": 4, "disagree": 0}, "on_each_pair's_order": {"agree": 5, "disagree": 0, "too_close_to_tell": 1}, "mean_difference": 9.17, "mean_absolute_difference_as_percent_of_the_mean_size": 9.6, "mean_absolute_difference_in_changes_between_members_as_percent_of_their_mean_size": 51.8}, "ωB97M(2) against ωB97M-V": {"on_each_member's_sign": {"agree": 4, "disagree": 0}, "on_each_pair's_order": {"agree": 5, "disagree": 0, "too_close_to_tell": 1}, "mean_difference": 11.1, "mean_absolute_difference_as_percent_of_the_mean_size": 5.8, "mean_absolute_difference_in_changes_between_members_as_percent_of_their_mean_size": 11.2}, "CCSD(T) against ωB97M-V": {"on_each_member's_sign": {"agree": 4, "disagree": 0}, "on_each_pair's_order": {"agree": 5, "disagree": 0, "too_close_to_tell": 1}, "mean_difference": 7.73, "mean_absolute_difference_as_percent_of_the_mean_size": 4.9, "mean_absolute_difference_in_changes_between_members_as_percent_of_their_mean_size": 15.2}}}, {"quantity": "the length of the bond that breaks, in Å", "methods_and_checks": ["Relaxed in PBE0-D3(BJ), in the DFT code. On 33 measured gas-phase bond lengths, PBE0-D3(BJ) is off by a mean of 0.009 Å (0.5%), and passes the marks that were set beforehand."], "members": [{"member": "CI4", "PBE0-D3(BJ)": 2.149}, {"member": "CI3", "PBE0-D3(BJ)": 2.058}, {"member": "CI2", "PBE0-D3(BJ)": 2.073}, {"member": "CI", "PBE0-D3(BJ)": 2.02}]}]}